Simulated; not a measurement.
{"series": "Ions by the loss of Me from MMe3(PMe3), in the gas", "what_changes": "the central atom, M", "about": "These values are gathered from the members' own records, and the series may have further members that aren't given here. A pair of members is compared in the methods that have both. The methods disagree on it if two put it in opposite orders, each by more than any stated margin, and it's otherwise too close to tell if one is within that margin. Signs are counted likewise. A percentage is null where the mean size is within the margin. Agreement between methods doesn't show that they're right.", "quantities": [{"quantity": "the threshold at 0 K of dissociative attachment, with the electron on what is lost, in eV", "methods_and_checks": ["A threshold is the least energy that an electron has to bring for the parts at rest, with no barrier or resonance calculated, and a negative one means that the step gives out energy. Single points in PySCF, in a triple-zeta basis with diffuse functions (quadruple zeta for CCSD(T)), on ωB97X-D3(BJ) structures, with a shared spin–orbit shift and, unless the value is vertical, zero-point energy. A member may never have been made. Each ion has the lowest form that any start reached. Other isomers weren't searched for, and may lie lower. Thresholds of attachment aren't checked against measurements."], "members": [{"member": "e⁻ + AuMe3(PMe3) → AuMe2(PMe3) + CH3⁻", "ωB97M-V": 2.43, "PBE0-D3(BJ)": 2.49, "r²SCAN-D4": 2.4, "B2GP-PLYP-D3(BJ)": 2.49, "CCSD(T)": 2.44}, {"member": "e⁻ + BMe3(PMe3) → BMe2(PMe3) + CH3⁻", "ωB97M-V": 3.63, "PBE0-D3(BJ)": 3.55, "r²SCAN-D4": 3.36, "B2GP-PLYP-D3(BJ)": 3.6, "CCSD(T)": 3.58}, {"member": "e⁻ + AlMe3(PMe3) → AlMe2(PMe3) + CH3⁻", "ωB97M-V": 3.64, "PBE0-D3(BJ)": 3.47, "r²SCAN-D4": 3.37, "B2GP-PLYP-D3(BJ)": 3.56, "CCSD(T)": 3.5}, {"member": "e⁻ + GaMe3(PMe3) → GaMe2(PMe3) + CH3⁻", "ωB97M-V": 3.22, "PBE0-D3(BJ)": 3.21, "r²SCAN-D4": 3.08, "B2GP-PLYP-D3(BJ)": 3.26}, {"member": "e⁻ + InMe3(PMe3) → InMe2(PMe3) + CH3⁻", "ωB97M-V": 2.78, "PBE0-D3(BJ)": 2.77, "r²SCAN-D4": 2.63, "B2GP-PLYP-D3(BJ)": 2.8}], "agreement": {"margin": 0.05, "all methods": {"on_each_member's_sign": {"agree": 5, "disagree": 0}, "on_each_pair's_order": {"agree": 9, "disagree": 0, "too_close_to_tell": 1}}, "PBE0-D3(BJ) against ωB97M-V": {"on_each_member's_sign": {"agree": 5, "disagree": 0}, "on_each_pair's_order": {"agree": 9, "disagree": 0, "too_close_to_tell": 1}, "mean_difference": -0.042, "mean_absolute_difference_as_percent_of_the_mean_size": 2.1, "mean_absolute_difference_in_changes_between_members_as_percent_of_their_mean_size": 16.2}, "r²SCAN-D4 against ωB97M-V": {"on_each_member's_sign": {"agree": 5, "disagree": 0}, "on_each_pair's_order": {"agree": 9, "disagree": 0, "too_close_to_tell": 1}, "mean_difference": -0.172, "mean_absolute_difference_as_percent_of_the_mean_size": 5.5, "mean_absolute_difference_in_changes_between_members_as_percent_of_their_mean_size": 18.7}, "B2GP-PLYP-D3(BJ) against ωB97M-V": {"on_each_member's_sign": {"agree": 5, "disagree": 0}, "on_each_pair's_order": {"agree": 9, "disagree": 0, "too_close_to_tell": 1}, "mean_difference": 0.002, "mean_absolute_difference_as_percent_of_the_mean_size": 1.5, "mean_absolute_difference_in_changes_between_members_as_percent_of_their_mean_size": 10.7}, "CCSD(T) against ωB97M-V": {"on_each_member's_sign": {"agree": 3, "disagree": 0}, "on_each_pair's_order": {"agree": 2, "disagree": 0, "too_close_to_tell": 1}, "mean_difference": -0.06, "mean_absolute_difference_as_percent_of_the_mean_size": 2.1, "mean_absolute_difference_in_changes_between_members_as_percent_of_their_mean_size": 12.4}}}, {"quantity": "the threshold at 0 K of dissociative ionisation, in eV", "methods_and_checks": ["A threshold is the least energy that an electron has to bring for the parts at rest, with no barrier or resonance calculated, and a negative one means that the step gives out energy. Single points in PySCF, in a triple-zeta basis with diffuse functions (quadruple zeta for CCSD(T)), on ωB97X-D3(BJ) structures, with a shared spin–orbit shift and, unless the value is vertical, zero-point energy. A member may never have been made. Each ion has the lowest form that any start reached. Other isomers weren't searched for, and may lie lower. The check that follows covers only the members that are marked as within it. On 16 measured thresholds of dissociative ionisation (of halomethanes, three hydrides and three carbonyls), ωB97M-V is off by a mean of 0.25 eV (2.1%), which passes the limit of 3% that was set beforehand, as do its trends."], "members": [{"member": "e⁻ + AuMe3(PMe3) → AuMe2(PMe3)⁺ + CH3 + 2 e⁻", "ωB97M-V": 8.3, "PBE0-D3(BJ)": 8.18, "r²SCAN-D4": 8.09, "B2GP-PLYP-D3(BJ)": 8.18, "CCSD(T)": 8.32}, {"member": "e⁻ + BMe3(PMe3) → BMe2(PMe3)⁺ + CH3 + 2 e⁻", "ωB97M-V": 8.38, "PBE0-D3(BJ)": 8.31, "r²SCAN-D4": 8.14, "B2GP-PLYP-D3(BJ)": 8.26, "CCSD(T)": 8.44}, {"member": "e⁻ + GaMe3(PMe3) → GaMe2(PMe3)⁺ + CH3 + 2 e⁻", "ωB97M-V": 7.88, "PBE0-D3(BJ)": 7.75, "r²SCAN-D4": 7.68, "B2GP-PLYP-D3(BJ)": 7.8}, {"member": "e⁻ + InMe3(PMe3) → InMe2(PMe3)⁺ + CH3 + 2 e⁻", "ωB97M-V": 7.6, "PBE0-D3(BJ)": 7.43, "r²SCAN-D4": 7.34, "B2GP-PLYP-D3(BJ)": 7.48}], "agreement": {"margin": 0.05, "all methods": {"on_each_member's_sign": {"agree": 4, "disagree": 0}, "on_each_pair's_order": {"agree": 5, "disagree": 0, "too_close_to_tell": 1}}, "PBE0-D3(BJ) against ωB97M-V": {"on_each_member's_sign": {"agree": 4, "disagree": 0}, "on_each_pair's_order": {"agree": 6, "disagree": 0}, "mean_difference": -0.123, "mean_absolute_difference_as_percent_of_the_mean_size": 1.5, "mean_absolute_difference_in_changes_between_members_as_percent_of_their_mean_size": 11.2}, "r²SCAN-D4 against ωB97M-V": {"on_each_member's_sign": {"agree": 4, "disagree": 0}, "on_each_pair's_order": {"agree": 5, "disagree": 0, "too_close_to_tell": 1}, "mean_difference": -0.228, "mean_absolute_difference_as_percent_of_the_mean_size": 2.8, "mean_absolute_difference_in_changes_between_members_as_percent_of_their_mean_size": 7.6}, "B2GP-PLYP-D3(BJ) against ωB97M-V": {"on_each_member's_sign": {"agree": 4, "disagree": 0}, "on_each_pair's_order": {"agree": 6, "disagree": 0}, "mean_difference": -0.11, "mean_absolute_difference_as_percent_of_the_mean_size": 1.4, "mean_absolute_difference_in_changes_between_members_as_percent_of_their_mean_size": 4.3}, "CCSD(T) against ωB97M-V": {"on_each_member's_sign": {"agree": 2, "disagree": 0}, "on_each_pair's_order": {"agree": 1, "disagree": 0}, "mean_difference": 0.04, "mean_absolute_difference_as_percent_of_the_mean_size": 0.5, "mean_absolute_difference_in_changes_between_members_as_percent_of_their_mean_size": 50.0}}}, {"quantity": "the threshold at 0 K of dissociative attachment, with the electron on what remains, in eV", "methods_and_checks": ["A threshold is the least energy that an electron has to bring for the parts at rest, with no barrier or resonance calculated, and a negative one means that the step gives out energy. Single points in PySCF, in a triple-zeta basis with diffuse functions (quadruple zeta for CCSD(T)), on ωB97X-D3(BJ) structures, with a shared spin–orbit shift and, unless the value is vertical, zero-point energy. A member may never have been made. Each ion has the lowest form that any start reached. Other isomers weren't searched for, and may lie lower. Thresholds of attachment aren't checked against measurements."], "members": [{"member": "e⁻ + AuMe3(PMe3) → AuMe2(PMe3)⁻ (as loosely held pieces) + CH3", "note": "AuMe2(PMe3)⁻ has 1 stretched or broken Au–P bond (4.44 Å). Without the long bond, its pieces are C2H6Au (Hirshfeld charge -0.87) and C3H9P (Hirshfeld charge -0.13). So this value isn't comparable with an intact ion's.", "ωB97M-V": 0.45, "PBE0-D3(BJ)": 0.58, "r²SCAN-D4": 0.54, "B2GP-PLYP-D3(BJ)": 0.56, "CCSD(T)": 0.4}, {"member": "e⁻ + BMe3(PMe3) → BMe2(PMe3)⁻ + CH3", "ωB97M-V": 4.0, "PBE0-D3(BJ)": 3.86, "r²SCAN-D4": 3.61, "B2GP-PLYP-D3(BJ)": 3.86, "CCSD(T)": 3.8}, {"member": "e⁻ + GaMe3(PMe3) → GaMe2(PMe3)⁻ (as loosely held pieces) + CH3", "note": "GaMe2(PMe3)⁻ has 1 stretched or broken Ga–P bond (5.17 Å). Without the long bond, its pieces are C2H6Ga (Hirshfeld charge -0.84) and C3H9P (Hirshfeld charge -0.16). So this value isn't comparable with an intact ion's. In r²SCAN-D4 the first search's form of GaMe2(PMe3)⁻ is lower than the one given, by up to 0.07 eV.", "ωB97M-V": 2.71, "PBE0-D3(BJ)": 2.78, "r²SCAN-D4": 2.66, "B2GP-PLYP-D3(BJ)": 2.84}, {"member": "e⁻ + InMe3(PMe3) → InMe2(PMe3)⁻ (as loosely held pieces) + CH3", "note": "InMe2(PMe3)⁻ has 1 stretched or broken In–P bond (4.61 Å). Without the long bond, its pieces are C2H6In (Hirshfeld charge -0.94) and C3H9P (Hirshfeld charge -0.06). So this value isn't comparable with an intact ion's.", "ωB97M-V": 1.97, "PBE0-D3(BJ)": 1.96, "r²SCAN-D4": 1.75, "B2GP-PLYP-D3(BJ)": 1.96}], "agreement": {"margin": 0.05, "all methods": {"on_each_member's_sign": {"agree": 4, "disagree": 0}, "on_each_pair's_order": {"agree": 6, "disagree": 0}}, "PBE0-D3(BJ) against ωB97M-V": {"on_each_member's_sign": {"agree": 4, "disagree": 0}, "on_each_pair's_order": {"agree": 6, "disagree": 0}, "mean_difference": 0.0125, "mean_absolute_difference_as_percent_of_the_mean_size": 3.8, "mean_absolute_difference_in_changes_between_members_as_percent_of_their_mean_size": 7.8}, "r²SCAN-D4 against ωB97M-V": {"on_each_member's_sign": {"agree": 4, "disagree": 0}, "on_each_pair's_order": {"agree": 6, "disagree": 0}, "mean_difference": -0.142, "mean_absolute_difference_as_percent_of_the_mean_size": 8.2, "mean_absolute_difference_in_changes_between_members_as_percent_of_their_mean_size": 14.1}, "B2GP-PLYP-D3(BJ) against ωB97M-V": {"on_each_member's_sign": {"agree": 4, "disagree": 0}, "on_each_pair's_order": {"agree": 6, "disagree": 0}, "mean_difference": 0.0225, "mean_absolute_difference_as_percent_of_the_mean_size": 4.3, "mean_absolute_difference_in_changes_between_members_as_percent_of_their_mean_size": 8.2}, "CCSD(T) against ωB97M-V": {"on_each_member's_sign": {"agree": 2, "disagree": 0}, "on_each_pair's_order": {"agree": 1, "disagree": 0}, "mean_difference": -0.125, "mean_absolute_difference_as_percent_of_the_mean_size": 5.6, "mean_absolute_difference_in_changes_between_members_as_percent_of_their_mean_size": 4.2}}}]}